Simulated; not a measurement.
{"step": "SiH3N(CH3)2* → N(CH3)2* + SiH3*", "covered_by": "CH2CHCH2*, 2 in the cell, or 1.7 a nm²", "face": "NiSi(111)", "about": "Part of a network of reactions for the thermal atomic layer deposition of NiSi on itself. The slab was cut from the crystal at rev-vdW-DF2's lattice (a = 5.156, b = 3.364, c = 5.600 Å), and is 8.2 Å thick, with its lowest 57% of atoms held and Ni and Si outermost. In rev-vdW-DF2 it had the lowest surface energy, by only 1 to 3%, of 39 endings of 9 low-index faces that aren't polar, each in its smallest cell, at chemical potentials midway between those of the film's equilibria with its two neighbouring solids. In rev-vdW-DF2's tests of this slab with Cl, CO and an adatom, a finer k-mesh than the energies' moved an energy of adsorption by up to 0.01 eV (0.8%), a wider cell (where the site was the same) by 0.009 eV (0.7%), and more held layers by 0.03 eV (2.3%), where the percentages are of those energies' mean size.", "method": "Plane-wave PAW DFT in our DFT code. rev-vdW-DF2 made the structures and vibrations, from starts that learned potentials proposed, and r²SCAN+rVV10, optB88-vdW and RPBE are single points on those structures. optB88-vdW is close kin to rev-vdW-DF2, so their agreement shows little. RPBE has no dispersion, so it binds large fragments too weakly, to the slab and to each other. A star marks what is adsorbed. Energies are electronic, with no zero-point energy unless they say so. PET-MAD ran with D3 dispersion. The slab is Ni42Si48, with its lowest 51 atoms held, in a cell of 1.16 nm² by 25 Å, with a dipole correction. Its k-mesh is 2×2 shifted for structures and 3×3 shifted for energies, which are extrapolated from a Gaussian smearing of 0.2 eV. Each energy had a search for lower electronic states. rev-vdW-DF2's also tested for a magnet, and the other methods have spin only where it found one. In a bond or a structure the slab's atoms are marked (s) and the layer's (l), and z is from the slab's highest atom under the layer alone. Atoms count as bonded within 1.22 times the sum of their covalent radii plus 0.1 Å, and hollows of different stacking aren't told apart. Wavenumbers are with the slab held still, so by the reduced mass the stretch of a bond to one of its atoms is too low, by up to about half where that atom is much the lighter. The layer is held still too, so the stretch of a heavy atom's bond to one of its light atoms can be several times too low. The layer's copies are spectators, and whatever the equation names is added to them. Every structure has that same count, which stay whole on the slab but are arranged anew, and its energy is taken against the layer alone, as its own search arranged it, which needn't be the lowest way. What is added can squeeze the spectators into the rest of a small cell, which can cost more than on a wide face at this coverage. Only a metal atom that is added, bare or in a complex, may bond to spectators, and not if one of its ligands is their like. Any other bond to one counts as another species, and so as another step. Whether such a layer would form, or last at a process's temperature, isn't tested here. Each reactant and product is at its lowest found, in a cell of its own with the whole layer. But SiH3N(CH3)2* was sought by landing the free molecule, so a lower form may lie behind a barrier. A path may pass through such a form, and the values still count from the given one.", "the_layer_alone_in_rev-vdW-DF2": {"copies_by_their_bonds": {"C to 1 Si (×3)": 2}}, "search": "The learned potential PET-MAD began 18 scans and 40 guesses with the bonds half made, tried tops in 64 further arrangements of the spectators, and refined the lowest. DFT tried 3 of its lowest paths, and a lower one may exist. Moves between sites, of the spectators too, are taken to be faster than the step.", "known_errors": ["Against 15 barriers of small molecules on Ru, Rh, Ir and NiAl, derived from measurements (three are those of functionals that match molecular beams, one of them RPBE), the mean absolute error was 0.41 eV (46% of the mean size) in rev-vdW-DF2, 0.50 (55%) in r²SCAN+rVV10, 0.35 (39%) in optB88-vdW and 0.16 (18%) in RPBE. On average rev-vdW-DF2 put the 7 from the gas 0.56 eV (77%) too low, the 5 splittings on the surface 0.29 eV (31%) too low and the 3 recombinations 0.28 eV (22%) too high. In rev-vdW-DF2, 29 differences between them of over 0.2 eV (0.87 on average) were 58% off, and 86% had the right sign. So rev-vdW-DF2 missed our pass mark (0.2 eV and 25%, with differences under 50% off and 85% right in sign). RPBE met it. Trends between faces are barely tested. No measured case had a halogen, a precursor or a large ligand, or was on Mo or a silicide.", "That check is of clean faces. Among spectators only two values were checked, water's binding among O on Ru and CO's barrier to burning among O on Rh (with 0.44 of a layer, against the measured 0.5), and the mean absolute error was 0.18 eV (20% of the mean size) in rev-vdW-DF2, 0.33 (37%) in r²SCAN+rVV10, 0.18 (21%) in optB88-vdW and 0.27 (30%) in RPBE. These are too few for a pass.", "A lower arrangement may exist. A fragment that is no step's reactant has seldom had such a start.", "Of 161 random states and tops on covered faces, a search twice as long from another seed found one lower by over 0.1 eV for 29 (18%), by 1.12 eV at most, and only a higher one for 25. It found one for 1 of the 2 that had none.", "In 14 random cases with no spin in the narrower cells, VASP's r²SCAN+rVV10 gave the saddles' heights over their two ends within 0.008 eV of this program's on average (1.0% of their mean size), and 0.04 eV at worst."], "outcome": "The top is a saddle that was converged on DFT's forces, with a negative curvature along its mode. DFT relaxations from its two sides gave the structures before and after it. Those could stop at 0.05 eV/Å, so either may be a shelf and no true minimum.", "top_above_the_reactants_eV": {"covered": {"rev-vdW-DF2": 0.2, "r²SCAN+rVV10": 0.22, "optB88-vdW": 0.15, "RPBE": 0.18, "range": "0.07 eV, 37% of their mean size (0.07 eV without RPBE)"}, "clean": {"r²SCAN+rVV10": -0.22, "optB88-vdW": -0.04, "RPBE": -0.11}}, "top_above_the_free_molecule_eV": {"covered": {"rev-vdW-DF2": -0.73, "r²SCAN+rVV10": -0.86, "optB88-vdW": -0.71, "RPBE": 0.53, "range": "1.39 eV, 196% of their mean size (0.15 eV without RPBE)", "signs": "differ, but only by RPBE's"}, "clean": {"rev-vdW-DF2": -1.34, "r²SCAN+rVV10": -1.62, "optB88-vdW": -1.28, "RPBE": -0.19}}, "rise_of_the_top_from_the_clean_face_eV": {"rev-vdW-DF2": 0.61, "r²SCAN+rVV10": 0.76, "optB88-vdW": 0.56, "RPBE": 0.72, "range": "0.20 eV, 30% of their mean size (0.20 eV without RPBE)", "signs": "agree"}, "entrance": "PET-MAD pressed the molecule through the layer onto the slab and lifted it off in several ways, and DFT relaxed only the highest point of the lowest one or two, with the height of its centre held and springs that keep its bonds from stretching far, which can raise it. A point whose layer then moved by over 0.8 Å is passed over, so the easiest way in may be lower. It lay 4.4 Å from the slab, and at -0.28 eV against the free molecule in rev-vdW-DF2. So no clear barrier over the gas was seen, but the potential may hide one further in.", "rates": {"about": "By transition-state theory, at kT/h over the highest in free energy of the top and the two sides, with no tunnelling, diffusion or count of equivalent paths. Where two fragments meet, a constant is per site, and is to be multiplied by both coverages. The adsorbate's atoms vibrate harmonically on a rigid slab, with imaginary modes and those under 50 cm⁻¹ raised to that, which understates the entropy of what is loosely bound. They leave out the layer's own vibrations and the entropy of its arrangements. The products apart have no energy here, so no rise to them is counted.", "°C": [200, 300, 400], "forward": {"rev-vdW-DF2_zero_point_change_to_the_top_eV": -0.03, "rev-vdW-DF2_prefactor_over_the_top_at_300_°C_per_s": "9.0e+12", "log10_rate_constant_per_s": {"rev-vdW-DF2": [11.2, 11.5, 11.8], "r²SCAN+rVV10": [11.0, 11.3, 11.6], "optB88-vdW": [11.7, 11.9, 12.1], "RPBE": [11.4, 11.7, 11.9], "range": [0.7, 0.6, 0.5], "range_without_RPBE": [0.7, 0.6, 0.5]}}, "from_the_gas": {"about": "Of an ideal gas that is trapped at every collision, and then either leaves or takes this step, on 15 sites a nm². It assumes a free way to where the path begins, which may be a ready hole in the layer, so the real chance may be orders of magnitude lower.", "collisions_per_site_and_s_at_10_Pa": [9300.0, 8500.0, 7800.0], "log10_chance_per_collision_if_the_way_in_is_free": {"rev-vdW-DF2": [0.0, -0.2, -0.7], "r²SCAN+rVV10": [0.0, 0.0, -0.1], "optB88-vdW": [0.0, -0.2, -0.7], "RPBE": [-11.8, -10.7, -9.9], "range": [11.8, 10.7, 9.8], "range_without_RPBE": [0.0, 0.2, 0.6]}}}, "in_rev-vdW-DF2": {"apart": {"SiH3N(CH3)2*": "N to 1 Si; Si to 1 Ni and 1 Si; H to 1 Ni", "SiH3*": "Si to 1 Si"}, "along_the_path": {"before": {"eV_against_the_top_on_the_structures_mesh": -0.21, "parting_N5–Si10_Å": 1.96, "bonded": "N to 1 Si; Si to 1 Ni and 1 Si; H to 1 Ni"}, "top": {"eV_against_the_top_on_the_structures_mesh": 0.0, "parting_N5–Si10_Å": 2.5, "bonded": "N to 1 Si; Si to 1 Ni and 1 Si; H to 1 Ni"}, "after": {"eV_against_the_top_on_the_structures_mesh": -0.38, "parting_N5–Si10_Å": 3.35, "bonded": "N to 1 Si; Si to 1 Ni and 1 Si; H to 1 Ni"}}, "at_the_top": {"bonds_to_the_slab_Å": {"N5–Si(s)": [1.85], "Si10–Si(s)": [2.38], "Si10–Ni(s)": [2.46], "H12–Ni(s)": [1.62]}, "own_bonds_Å": {"C1–N5": 1.47, "N5–C6": 1.47, "Si10–H11": 1.5, "Si10–H12": 1.66, "Si10–H13": 1.51}, "bader_charge_e": -0.62, "bader_charges_e": {"C1": 0.3, "N5": -1.34, "C6": 0.31, "Si10": 1.85}, "work_function_eV": {"the_layer_alone": 4.2, "with_it": 3.94}, "wavenumbers_cm-1": "170i 87 117 144 193 216 226 269 274 300 336 371 482 494 616 835 892 948 1019 1061 1113 1116 1198 1306 1375 1399 1412 1422 1428 1440 1453 2036 2092 2884 2890 2939 2954 2998 3008", "to_the_nearest_spectators_Å": ["H12–H(l) 2.18", "H7–H(l) 2.36"], "structure_Å": "C1 0.00 0.00 2.64; H2 0.13 -1.01 2.22; H3 0.44 0.02 3.65; H4 -1.08 0.21 2.71; N5 0.68 0.99 1.78; C6 0.58 2.32 2.40; H7 -0.46 2.68 2.45; H8 0.99 2.28 3.43; H9 1.17 3.04 1.82; Si10 3.13 0.52 1.97; H11 2.47 -0.55 2.78; H12 4.36 -0.43 1.41; H13 4.02 1.22 2.98; Si(s) 0.21 0.79 0.00; Ni(s) 3.91 -0.44 -0.15; Si(s) 3.33 1.87 0.02; H(l) 5.58 -2.03 2.24; H(l) -2.21 4.25 2.44"}}, "notes": ["SiH3N(CH3)2* is bound differently on the clean face (N to 1 Si), so the two faces' values are of unlike states.", "Where a top lies below the reactants or the products, the barrier is only the rise to the higher of those.", "In RPBE the reactant lies above the free molecule at this structure, so barriers and rates from that state mean little there."], "doubts": ["Some of these results are doubtful; see the notes after them."], "notes_on_the_results": {"doubts": ["In rev-vdW-DF2 1 of 6 starts of SiH3N(CH3)2* didn't stay as they were. The lowest of those became SiH2N(CH3)2* + H*, 0.47 eV below the given state, which may be short-lived.", "In rev-vdW-DF2 1 of 5 starts of SiH3N(CH3)2* on the clean face didn't stay as they were. The lowest of those became SiH2N(CH3)2* + H*, 0.48 eV below the given state, which may be short-lived.", "On PET-MAD 13 of 112 starts of SiH3N(CH3)2* on the clean face broke up, so it may split as it lands. Its state is only the lowest that stayed whole."]}, "run_times": ["a search for a fragment's layers with the learned potential PET-MAD (154 atoms): 4,420 s on 16 vCPUs (AMD EPYC).", "anneals by molecular dynamics, and relaxations with a learned potential, and not DFT (106 atoms): 54 s on one shared H100.", "relaxations with a learned potential, and not DFT (106 atoms): 1 s on one shared H100.", "rev-vdW-DF2 relaxation of a slab in our DFT code, 3 runs (106 atoms): 80 to 127 s each on 16 vCPUs (AMD EPYC, Intel Xeon).", "rev-vdW-DF2 single point on a slab in our DFT code, with a search for lower electronic states, 4 runs (106 to 119 atoms): 37 to 421 s each on 16 vCPUs (AMD EPYC).", "a search for a fragment's poses with the learned potential PET-MAD (103 atoms): 1,214 s on 16 vCPUs (AMD EPYC).", "a search for a step's saddles with the learned potential PET-MAD, 2 runs (103 to 119 atoms): 3,159 to 3,906 s each on 16 vCPUs (AMD EPYC, Intel Xeon).", "a search for a fragment's poses among spectators with the learned potential PET-MAD (119 atoms): 1,288 s on 16 vCPUs (AMD EPYC).", "rev-vdW-DF2 search for a saddle and its ends in our DFT code, with the learned potential PET-MAD choosing the steps (119 atoms): 896 s on 16 vCPUs (Intel Xeon).", "r²SCAN+rVV10 single point on a slab in our DFT code, with a search for lower electronic states, 2 runs (106 to 119 atoms): 172 to 218 s each on 16 vCPUs (AMD EPYC, Intel Xeon).", "optB88-vdW single point on a slab in our DFT code, with a search for lower electronic states, 2 runs (106 to 119 atoms): 78 to 85 s each on 16 vCPUs (AMD EPYC, Intel Xeon).", "RPBE single point on a slab in our DFT code, with a search for lower electronic states, 2 runs (106 to 119 atoms): 46 to 63 s each on 16 vCPUs (AMD EPYC).", "rev-vdW-DF2 force constants of an adsorbate by finite differences in our DFT code, 3 runs (119 atoms): 400 to 491 s each on 16 vCPUs (AMD EPYC)."]}